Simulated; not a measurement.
{"formula": "CuIrTeO6", "space_group": "P-31c", "property": "magnetocrystalline anisotropy and orbital moments", "method": {"name": "r²SCAN with spin–orbit coupling, by second variation with a local stand-in for r²SCAN's exchange–correlation kernel in the spins' response", "program": "dft", "known_error": "On 20 ferromagnetic metals in our tests, given their measured structures and orders, it had the measured easy direction for 15 and the anisotropy constant within a factor of two for 10, but another order can reverse its sign."}, "notes": ["These values belong to the calculated collinear order, which may well not be the real one, and another order would have others.", "The finest k-mesh has 1,960 points, with 117 empty bands and a smearing of 0.1 eV.", "The remaining notes are on the crystal's structure and ground state.", "r²SCAN binds monovalent Cu in oxides too weakly against divalent Cu and the metal, by about 0.1 eV for each Cu atom in our test against measurement. So it makes Cu₂O unstable against CuO and Cu, though the real one is stable.", "Without a U, r²SCAN can turn an insulating oxide or halide with moments into a metal.", "The magnetic orders were compared without spin–orbit coupling, which is strong on Ir, and can change which is lowest.", "r²SCAN can give a metal moments that are too large, or that the real one lacks, and can choose the wrong order."], "caution": "The crystal's structure or ground state is in some doubt; see the notes after the results.", "values": {"anisotropy_constant_MJ_per_m3": null}, "structure": {"cell": {"a": 5.143, "c": 8.776}, "sites": [["Cu", "2b", 0, 0, 0], ["Ir", "2c", "1/3", "2/3", 0.25], ["Te", "2d", "2/3", "1/3", 0.25], ["O", "12i", -0.0034, 0.3481, 0.1308]], "relaxed_in": "r²SCAN", "starting_structure": "a calculated one from the Alexandria database"}, "ground_state": {"method": "r²SCAN", "program": "dft", "energy_above_hull_meV_per_atom": 93, "magnetic_order": "ferromagnetic", "kind_of_order_is_decided_in_this_method": false}, "notes_on_the_results": {"notes": ["None of the figures below is given as a value, since it is an oxide or a halide that comes out as a metal, which is often false and then spoils the anisotropy.", "Spin–orbit coupling is added to the collinear state by second variation. In r²SCAN the spin moments within atomic spheres are Cu 0.63, Ir 0.52, O 0.10 μB. The net spin moment gives μ₀M = 0.23 T. The magnetic atoms are taken to be those of Cu and Ir.", "The spins come out lying in the plane at right angles to c. Along c they cost 4.64 meV per magnetic atom more, so K = −14.80 MJ/m³, to within about 0.91 from the k-points and their smearing.", "Orbital moments within atomic spheres, in second variation, with the spins along c and then along [1 −1 0], and positive where parallel to the atom's spin: Cu 0.056 and 0.050; Ir 0.047 and 0.228; O 0.003 and 0.006 μB.", "The remaining notes are on the crystal's structure and ground state.", "The magnetic order is undecided, since the lowest states are too close to rank with confidence.", "The Cu and Ir ions lie on a symmetry axis and, by a rough count from the net moment, may have their d level partly filled, and no run started from a Jahn–Teller distortion that alternates from ion to ion. So r²SCAN could have missed a gap that needs such a distortion, or an order of the orbitals or charges.", "Spin–orbit coupling takes the ground state's density of states at the Fermi level from 0.38 to 0.46 per eV per atom."]}, "run_times": {"this_property": ["r²SCAN single point with force-theorem magnetic anisotropy, 2 runs (18 atoms, 245 k-points, spin-polarised): 37 s and 2.2 min (1,960-point k-mesh for the non-self-consistent bands) on 16 vCPUs (AMD EPYC).", "pymatgen, Ewald sums of magnetic dipoles: 1 s on 4 vCPUs (AMD EPYC).", "Together these used 45 vCPU-minutes."]}}